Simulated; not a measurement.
{"formula": "NaGaO2", "space_group": "Pna2_1", "property": "refractive index and optical absorption", "method": {"name": "r²SCAN by independent particles, moved to HSE06's gap, without excitons, local fields, phonons or spin–orbit coupling", "program": "dft", "known_error": "In our tests on 54 crystals with direct gaps over 1.2 eV, it missed the refractive index measured below the gap by 3% on average, while Abbe numbers were about a quarter too high, and absorption near the edge was often only half the measured."}, "notes": ["The remaining notes are on the crystal's structure and ground state.", "The gap in r²SCAN is typically 20 to 30% too narrow, by our tests."], "structure": {"cell": {"a": 5.516, "b": 7.189, "c": 5.284}, "sites": [["Na", "4a", 0.0673, 0.1225, 0], ["Ga", "4a", 0.0639, 0.6262, 0.0159], ["O", "4a", 0.0398, 0.5888, 0.3617], ["O", "4a", 0.1124, 0.1632, 0.4353]], "relaxed_in": "r²SCAN", "starting_structure": "a measured one from the Crystallography Open Database"}, "values": {"refractive_index_at_long_wavelengths": 1.66, "electronic_permittivity": 2.76, "refractive_index_at_589_nm": 1.69, "refractive_index_at_589_nm_by_polarisation": {"along a": 1.69, "along b": 1.69, "along c": 1.68}, "birefringence_at_long_wavelengths": 0.007, "birefringence_at_589_nm": 0.008, "abbe_number": 37, "onset_of_direct_absorption_at_1_per_μm_eV": 4.69, "onset_above_band_gap_eV": 0.03, "onset_of_direct_absorption_at_10_per_μm_eV": 5.16, "direct_absorption_at_589_nm_per_μm": 0, "efficiency_of_an_ideal_solar_cell_0.5_μm_thick_by_direct_absorption_percent": 0.0}, "ground_state": {"method": "r²SCAN", "program": "dft", "energy_above_hull_meV_per_atom": 0, "magnetic_order": "none"}, "notes_on_the_results": {"notes": ["Every transition is moved up by 1.09 eV, which makes the least direct gap 4.66 eV, as in HSE06. That is also its band gap.", "The transition across r²SCAN's least direct gap, at Γ, is allowed: its Kane energy 2|p|²/m is 2.36 eV, as a mean over polarisations (0.00 along a, 0.00 along b and 7.1 along c). Another strong transition lies only 0.05 eV higher, and isn't counted.", "Some polarisation reaches 1 per μm at 4.66 eV, and at 4.87 eV all of them do, a spread of 0.21 eV. By axis, it is first reached at 4.70 eV along a, 4.87 eV along b and 4.66 eV along c.", "Up to 12 eV, the mean ε₂, smoothed, has peaks of 1.9 at 7.5 eV and 2.6 at 11.5 eV.", "The onsets share the error of HSE06's gap. In our tests on crystals other than halides to which it gave 4 to 6 eV, HSE06 missed 14 measured band gaps by 0.4 eV on average, nearly always too narrow, and 28 edges of absorption by as much, either way."]}, "run_times": {"this_property": ["HSE06 single point with band energies (16 atoms, 36 k-points, bands at 6 k-points): 17 s on 16 vCPUs (AMD EPYC).", "r²SCAN single point with independent-particle optics, 2 runs (16 atoms, 72 k-points): 22 s (1 k-point for the optics, 28 empty bands) and 3.3 min (47 empty bands) on 4 vCPUs (AMD EPYC).", "Together these used 19 vCPU-minutes."]}}